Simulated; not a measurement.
{"formula": "Mg2ZnGa9", "space_group": "P4/mmm", "property": "electric field gradients and quadrupole couplings", "method": {"name": "r²SCAN", "program": "dft", "known_error": "In our tests on 74 crystals, 83 quadrupole couplings of various elements lay typically 10% from the measured ones, and within 25% four times in five, though small ones can be far off."}, "caution": "Some of these results are doubtful; see the notes after them.", "structure": {"cell": {"a": 4.105, "c": 12.459}, "sites": [["Mg", "2g", 0, 0, 0.3324], ["Zn", "1a", 0, 0, 0], ["Ga", "1c", 0.5, 0.5, 0], ["Ga", "2e", 0, 0.5, 0.5], ["Ga", "2h", 0.5, 0.5, 0.3353], ["Ga", "4i", 0, 0.5, 0.1618]], "relaxed_in": "r²SCAN", "starting_structure": "a calculated one from the Alexandria database"}, "values": {"sites": null}, "ground_state": {"method": "r²SCAN", "program": "dft", "energy_above_hull_meV_per_atom": 100, "magnetic_order": "none"}, "notes_on_the_results": {"notes": ["The gradients are for atoms at rest. Vzz is the tensor's principal value of largest size, in 10²¹ V/m², and η its asymmetry. C_Q is the size of eQVzz/h, for ⁶⁹Ga, which has spin 3/2 and Q = +171 mb (Stone, IAEA, INDC(NDS)-0833, 2021). A site's number counts its element's sites in the structure's order. None is given as a value, since a gradient at Ga didn't settle.", "The gradient at Ga1 didn't settle, since its Vzz of about −0.66 changes by 0.25 on a coarser mesh of k-points.", "At Ga2, Vzz = +2.09 at right angles to c and η = 0.15, so ⁶⁹Ga has C_Q = 8.65 MHz and its NQR line at 4.34 MHz. A coarser mesh of k-points changes it by 14%.", "At Ga3, Vzz = +3.14 along c and η = 0, so ⁶⁹Ga has C_Q = 13.0 MHz and its NQR line at 6.50 MHz.", "At Ga4, Vzz = +1.19 at right angles to c and η = 0.51, so ⁶⁹Ga has C_Q = 4.92 MHz and its NQR line at 2.57 MHz. A coarser mesh of k-points changes it by 16%.", "By Löwdin's projections, Ga2's p orbital along the axis of Vzz holds 0.63 electrons, and the two across it 0.80 each on average; Ga3's p orbital along the axis of Vzz holds 0.61 electrons, and the two across it 0.79 each on average; Ga4's p orbital along the axis of Vzz holds 0.61 electrons, and the two across it 0.76 each on average. These counts move charge from anions to cations, so they compare only between sites with like neighbours, and to about 0.03 electron. In our tests an imbalance of under 0.2 electron followed the gradient poorly.", "Vzz at other sites: Mg −0.01, Zn +0.09. Vzz at Zn is unsure, since it changes much with the k-points.", "At another element's site that isn't called unsure, a coarser mesh of k-points may change the gradient by up to a quarter, or by 0.04 × 10²¹ V/m² where it is small."]}, "run_times": {"this_property": ["r²SCAN single point with electric field gradients (12 atoms, 968 k-points): 17 s on 16 vCPUs (AMD EPYC).", "r²SCAN single point with electric field gradients (12 atoms, 432 k-points): 21 s on 4 vCPUs (AMD EPYC).", "r²SCAN single point (12 atoms, 432 k-points): 36 s on 4 vCPUs (Intel Xeon).", "Together these used 8.3 vCPU-minutes."]}}